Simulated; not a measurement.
{"formula": "CsDyMnS3", "space_group": "Cmcm", "property": "relaxed structure and formation energy", "method": {"name": "r²SCAN+rVV10", "program": "our DFT code"}, "notes": ["A learned potential took the relaxation's first steps, and DFT finished it. No distortion of lower symmetry was looked for, except any that an order of spins or orbitals brings, so the crystal may be unstable against one.", "The hull is built from a list of measured and predicted phases of these elements, in the same method. Most of those were relaxed by a learned potential and then loosely by DFT, which in a few left the potential's cell as it was.", "A label such as S1 counts that element's sites, in the structure's order.", "Dy is calculated as trivalent, with its 4f electrons held in the core, so their moment and levels are left out. Its PAW file is pslibrary's, regenerated with an added f projector that was set by agreement with VASP.", "Holding 4f in the core leaves false steps in formation energy from one lanthanide to the next. The energy above the hull mostly cancels these steps. A frozen 4f shell overstates the lanthanides' contraction. In our r²SCAN tests against measured cells, insulators' volumes were typically 2% too large with Pr or Nd and 1 to 2% too small with Dy to Tm, against 0.5% too large with Y, La or Lu.", "Its gap is called direct or indirect in the zone of the magnetic cell, which is twice as large as the crystal's primitive cell and folds its bands.", "Without a U, the gap in r²SCAN+rVV10 of a compound with moments on an open d shell can be several times too narrow.", "r²SCAN+rVV10 can choose the wrong magnetic order, or give one to a crystal that really has none."], "structure": {"cell": {"a": 4.018, "b": 15.247, "c": 10.612}, "sites": [["Cs", "4c", 0, 0.2629, 0.25], ["Dy", "4a", 0, 0, 0], ["Mn", "4c", 0, 0.541, 0.25], ["S", "4c", 0, 0.9518, 0.25], ["S", "8f", 0, 0.3837, 0.5569]], "relaxed_in": "r²SCAN+rVV10", "before_relaxation": {"source": "a calculated one from the Open Quantum Materials Database", "space_group": "Cmcm", "cell": {"a": 4.062, "b": 15.618, "c": 10.644}, "sites": [["Cs", "4c", 0, 0.26, 0.25], ["Dy", "4a", 0, 0, 0], ["Mn", "4c", 0, 0.5367, 0.25], ["S", "4c", 0, 0.9483, 0.25], ["S", "8f", 0, 0.3873, 0.5606]]}}, "values": {"formation_energy_eV_per_atom": -1.842, "energy_above_hull_meV_per_atom": 0, "band_gap_eV": 2.07, "gap_is_direct": false, "least_direct_gap_eV": 2.1, "density_g_per_cm3": 4.56, "volume_Å3_per_atom": 27.09, "magnetic_order_without_4f_moments": "antiferromagnetic", "kind_of_order_is_decided_in_this_method": true, "net_moment_without_4f_moments_μB_per_formula_unit": 0.0, "dimensions_of_bonding": 3, "is_polar": false, "nearest_neighbours_Å": {"Mn–S": 2.35, "Dy–S": 2.75, "Cs–S": 3.51}, "neighbours": {"Cs": "8 S (2 at 3.51, 4 at 3.64 and 2 at 3.74 Å)", "Dy": "6 S at 2.75 Å and 4 Mn at 3.39 Å [DyS₆ octahedron, angles 86 to 94°]", "Mn": "4 S (2 at 2.35 and 2 at 2.43 Å) and 4 Dy at 3.39 Å [MnS₄ tetrahedron, angles 106 to 121°]", "S1": "2 Mn at 2.43 Å (112° apart), 2 Dy at 2.75 Å and 2 Cs at 3.51 Å", "S2": "1 Mn at 2.35 Å, 2 Dy at 2.75 Å and 3 Cs (2 at 3.64 and 1 at 3.74 Å)"}, "shortest_distances_of_other_pairs_Å": {"Cs–Mn": 3.93}, "lowest_mixture_of_other_formulas": [{"formula": "Cs2Mn3S4", "space_group": "Ibam", "share_of_atoms": 0.5, "formation_energy_eV_per_atom": -1.342, "structure_is_from": "the Materials Project"}, {"formula": "Dy2S3", "space_group": "Pnma", "share_of_atoms": 0.278, "formation_energy_eV_per_atom": -2.443, "structure_is_from": "the Materials Project"}, {"formula": "CsDyS2", "space_group": "P6_3/mmc", "share_of_atoms": 0.222, "formation_energy_eV_per_atom": -2.181, "structure_is_from": "the Materials Project"}], "energy_above_that_mixture_meV_per_atom": -7}, "notes_on_the_results": {"notes": ["Through its 6 S, Dy shares edges with 2 Dy and 4 Mn, and corners with 2 Dy (Dy–S–Dy 149°). Through its 4 S, Mn shares edges with 4 Dy, and corners with 2 Mn (Mn–S–Mn 112°). That count leaves out Cs.", "The formation energy is relative to bcc Cs, hcp Dy (taken without spin, though weak 5d moments would lower that metal by about 20 meV per atom in r²SCAN with 4f frozen), antiferromagnetic δ-Mn (lower in r²SCAN+rVV10 than its usual form) and orthorhombic S₈.", "No other structure of this formula was found to lie lower."], "on_the_method": {"known_error": "On compounds with a large volume per atom in our tests, it missed measured formation enthalpies by 0.06 eV per atom and volumes by 1.7% on average. Its competing phases and elements may have used any of our builds. Put on one zero, their energies agreed within 0.13 meV per atom in nine of ten, but about one magnetic run in fifty ended in another state."}}, "run_times": {"relaxation_and_ground_state": ["The learned potential PET-OMat, first guess at the structure, which DFT may not use (12 atoms): 15 s on 4 vCPUs (AMD EPYC).", "Our DFT code, r²SCAN+rVV10 single point, 7 runs (spin-polarised): from 7 s (12 atoms, 24 k-points, light settings) to 15 s (24 atoms, 12 k-points, light settings) on 4 vCPUs (AMD EPYC), summing to 69 s.", "Our DFT code, r²SCAN+rVV10 single point, 7 runs (spin-polarised): from 5 s (24 atoms, 12 k-points, light settings) to 15 s (24 atoms, 60 k-points) on 16 vCPUs (AMD EPYC), summing to 50 s.", "Our DFT code, r²SCAN+rVV10 relaxation, 2 runs (spin-polarised): 7 s (12 atoms, 48 k-points, 5 steps) and 12 s (24 atoms, 16 k-points, 4 steps) on 16 vCPUs (AMD EPYC).", "Our DFT code, r²SCAN+rVV10 single point with band energies, 3 runs (24 atoms, 60 k-points, spin-polarised): from 17 s (bands at 10 k-points) to 45 s (bands at 33 k-points) on 16 vCPUs, summing to 96 s.", "Together these used 50 vCPU-minutes."]}}